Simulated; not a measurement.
{"formula": "Sr2Ag3InSn4", "space_group": "P-4m2", "property": "Bader charges", "method": {"name": "r²SCAN, with Bader's analysis of the density", "program": "our DFT code", "known_error": "In our tests on over 100 crystals, our DFT code's and VASP's mean charges of an element differed by 0.01 e in the median, and by about 0.3 e at most, in perchlorates, where our DFT code's match a calculation with all the electrons."}, "notes": ["Sites are numbered by element in the order of the structure's list, and are given only where an element's atoms differ by 0.05 e or more.", "A Bader charge is not an oxidation state: in a salt it's usually smaller, and in an alloy it also counts how the atoms share the space.", "Our own script averages the atoms' charges, and gives any maximum of the density on a bond between two like atoms of a non-metal or metalloid to those atoms.", "Electrons between the atoms, as in an electride, count as an atom's unless the density has a maximum there.", "The values leave out spin–orbit coupling."], "values": {"mean_charges_e": {"Sr": 1.42, "Ag": -0.53, "In": 0.12, "Sn": -0.35}, "charges_of_unlike_sites_e": {"Ag1": -0.36, "Ag2": -0.61, "Sn1": -0.13, "Sn2": -0.14, "Sn3": -0.56}, "mean_basin_volumes_Å3": {"Sr": 21.0, "Ag": 25.0, "In": 25.2, "Sn": 29.8}}, "structure": {"cell": {"a": 4.6, "c": 12.361}, "sites": [["Sr", "2g", 0, 0.5, 0.2548], ["Ag", "1a", 0, 0, 0], ["Ag", "2g", 0, 0.5, 0.6386], ["In", "1b", 0.5, 0.5, 0], ["Sn", "1c", 0.5, 0.5, 0.5], ["Sn", "1d", 0, 0, 0.5], ["Sn", "2g", 0, 0.5, 0.8573]], "relaxed_in": "r²SCAN", "starting_structure": "a calculated one from the Alexandria database"}, "ground_state": {"method": "r²SCAN", "program": "our DFT code", "energy_above_hull_meV_per_atom": 0, "magnetic_order": "none"}, "run_times": {"this_property": ["Our DFT code, r²SCAN single point with Bader charges (10 atoms, 324 k-points): 40 s on 4 vCPUs (AMD EPYC)."]}}